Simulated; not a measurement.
{"formula": "Al8SbAs7", "space_group": "F-43m", "property": "Bader charges", "method": {"name": "r²SCAN, with Bader's analysis of the density", "program": "our DFT code", "known_error": "In our tests on over 100 crystals, our DFT code's and VASP's mean charges of an element differed by 0.01 e in the median, and by about 0.3 e at most, in perchlorates, where our DFT code's match a calculation with all the electrons."}, "notes": ["A Bader charge is not an oxidation state: in a salt it's usually smaller, and in an alloy it also counts how the atoms share the space.", "Our own script averages the atoms' charges, and gives any maximum of the density on a bond between two like atoms of a non-metal or metalloid to those atoms.", "The values leave out spin–orbit coupling.", "The remaining notes are on the crystal's structure and ground state.", "The gap in r²SCAN is typically 20 to 30% too narrow, by our tests.", "With spin–orbit coupling a gap in r²SCAN is usually too narrow, so it needn't be nearer the real one than the gap without."], "values": {"mean_charges_e": {"Al": 2.05, "Sb": -1.94, "As": -2.06}, "mean_basin_volumes_Å3": {"Al": 7.7, "Sb": 44.3, "As": 39.0}}, "structure": {"cell": {"a": 11.485}, "sites": [["Al", "16e", 0.13, 0.13, 0.13], ["Al", "16e", 0.6246, 0.6246, 0.6246], ["Sb", "4a", 0, 0, 0], ["As", "4b", 0.5, 0.5, 0.5], ["As", "24g", 0.5004, 0.25, 0.25]], "relaxed_in": "r²SCAN", "starting_structure": "an ordered model of a disordered alloy, made by putting other elements into a structure from the Materials Project or the Crystallography Open Database and relaxing it with the learned potential PET-OMat"}, "ground_state": {"method": "r²SCAN", "program": "our DFT code", "energy_above_hull_meV_per_atom": 20, "magnetic_order": "none"}, "run_times": {"this_property": ["Our DFT code, r²SCAN single point with Bader charges (16 atoms, 5×5×5 k-mesh): 21 s on 4 vCPUs (AMD EPYC)."]}}